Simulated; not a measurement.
{"formula": "Zr2Ti2SbAs", "space_group": "I4mm", "property": "electric field gradients and quadrupole couplings", "method": {"name": "r²SCAN", "program": "dft", "known_error": "In our tests on 74 crystals, 83 quadrupole couplings of various elements lay typically 10% from the measured ones, and within 25% four times in five, though small ones can be far off."}, "notes": ["The gradients are for atoms at rest. Vzz is the tensor's principal value of largest size. A coupling is the size of eQVzz/h, for the isotope's tabulated quadrupole moment Q (Stone, IAEA, INDC(NDS)-0833, 2021). A site's number counts its element's sites in the structure's order.", "Spin–orbit coupling is left out, which can move the gradients at and beside Sb. In our tests it moved some heavy elements' by next to nothing, and Bi's in Bi₂Se₃ by over half.", "At Zr1, Zr2, Ti and Sb, a coarser mesh of k-points may change the gradient by up to a quarter, or by 0.04 × 10²¹ V/m² where it is small."], "values": {"sites": {"Zr1": {"Vzz_1e21_V_per_m2": -7.74, "asymmetry": 0.0, "isotope": "91Zr", "quadrupole_coupling_size_MHz": 33.0, "highest_NQR_line_MHz": 9.89}, "Zr2": {"Vzz_1e21_V_per_m2": -3.89, "asymmetry": 0.0, "isotope": "91Zr", "quadrupole_coupling_size_MHz": 16.6, "highest_NQR_line_MHz": 4.97}, "Ti": {"Vzz_1e21_V_per_m2": -2.88, "asymmetry": 0.31, "isotope": "49Ti", "quadrupole_coupling_size_MHz": 17.2, "highest_NQR_line_MHz": 3.66}, "Sb": {"Vzz_1e21_V_per_m2": 3.94, "asymmetry": 0.0, "isotope": "121Sb", "quadrupole_coupling_size_MHz": 51.8, "highest_NQR_line_MHz": 15.5}, "As": {"Vzz_1e21_V_per_m2": -0.67, "asymmetry": 0.0, "Vzz_axis": "along c (towards a neighbouring Zr)", "isotope": "75As", "quadrupole_coupling_size_MHz": 5.01, "highest_NQR_line_MHz": 2.5}}}, "structure": {"cell": {"a": 3.874, "c": 15.305}, "sites": [["Zr", "2a", 0, 0, 0], ["Zr", "2a", 0, 0, 0.3607], ["Ti", "4b", 0, 0.5, 0.1693], ["Sb", "2a", 0, 0, 0.804], ["As", "2a", 0, 0, 0.5454]], "relaxed_in": "r²SCAN", "starting_structure": "a calculated one from the Open Quantum Materials Database"}, "ground_state": {"method": "r²SCAN", "program": "dft", "energy_above_hull_meV_per_atom": 21, "magnetic_order": "none"}, "notes_on_the_results": {"notes": ["By Löwdin's projections, As's p orbital along the axis of Vzz holds 1.33 electrons, and the two across it 1.30 each on average. These counts move charge from anions to cations, so they compare only between sites with like neighbours, and to about 0.03 electron. In our tests an imbalance of under 0.2 electron followed the gradient poorly."]}, "run_times": {"this_property": ["r²SCAN single point with electric field gradients (6 atoms, 3,456 k-points): 21 s on 16 vCPUs (AMD EPYC).", "r²SCAN single point with electric field gradients (6 atoms, 1,728 k-points): 32 s on 4 vCPUs (AMD EPYC).", "r²SCAN single point (6 atoms, 784 k-points): 21 s on 4 vCPUs (AMD EPYC).", "Together these used 9.1 vCPU-minutes."]}}